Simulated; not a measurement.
{"formula": "Zn2Ti3O8", "space_group": "C2/m", "property": "Seebeck coefficient against doping and temperature", "of": {"carriers": "holes"}, "method": {"name": "Boltzmann equation at a constant relaxation time, on r²SCAN's bands with spin–orbit coupling", "program": "The DFT code and BoltzTraP2 26.3.1", "known_error": "In our only tests with gaps over 1 eV in r²SCAN, on three oxides and TiCoSb, whose gaps reach 2.2 eV, it fell short of all 14 measured coefficients, typically by a third."}, "notes": ["BoltzTraP2 interpolated the bands from 255 k-points that symmetry leaves distinct, and misses further points near the edges by about 1 meV.", "Each mass is that of one parabolic band with as many holes and the same conductivity or Seebeck coefficient.", "The values without an axis are for grains of all orientations side by side. In so low a symmetry the axes are the conductivity's principal ones, which are found anew at each doping and temperature.", "While one sign of carrier conducts, the coefficient depends on how the relaxation time changes with energy, and not on its length. The second set of values has scattering in proportion to the density of states, which in doped crystals missed measurements by more, nearly always falling short, and sometimes had the wrong sign.", "Doping only moves the Fermi level in the static crystal's bands, which is crude at 10²¹ per cm³. Phonon drag and polarons are left out, and whether the crystal can be so doped or so heated isn't calculated.", "The remaining notes are on the crystal's structure and ground state.", "The gap in r²SCAN is typically 20 to 30% too narrow, by our tests."], "caution": "Some of these results are doubtful; see the notes after them.", "values": {"net_doping_per_cm3": [1e+18, 1e+19, 1e+20, 1e+21], "seebeck_coefficient_microvolt_per_K": {"300 K": [689, 492, 300, 138], "600 K": [779, 580, 383, 190], "900 K": [816, 618, 419, 222]}, "seebeck_coefficient_with_scattering_by_density_of_states_microvolt_per_K": {"300 K": [596, 398, 208, 75], "600 K": [713, 515, 319, 142], "900 K": [769, 571, 373, 183]}, "seebeck_coefficient_by_axis_microvolt_per_K": {"best conducting": {"300 K": [695, 497, 304, 138], "600 K": [774, 576, 378, 182], "900 K": [804, 606, 407, 209]}, "second": {"300 K": [692, 494, 303, 144], "600 K": [788, 590, 392, 200], "900 K": [823, 625, 427, 229]}, "third": {"300 K": [660, 462, 270, 116], "600 K": [775, 577, 381, 199], "900 K": [850, 652, 454, 266]}}, "conductivity_over_relaxation_time_1e18_per_ohm_m_s": {"300 K": [0.012, 0.12, 1.2, 11], "600 K": [0.0095, 0.094, 0.94, 8.6], "900 K": [0.0075, 0.075, 0.74, 6.9]}, "conductivity_over_relaxation_time_by_axis_1e18_per_ohm_m_s": {"best conducting": {"300 K": [0.021, 0.21, 2.1, 19], "600 K": [0.016, 0.16, 1.6, 15], "900 K": [0.012, 0.12, 1.2, 11]}, "second": {"300 K": [0.011, 0.11, 1.1, 9.9], "600 K": [0.0092, 0.091, 0.91, 8.6], "900 K": [0.0075, 0.075, 0.75, 7.1]}, "third": {"300 K": [0.0047, 0.047, 0.45, 3.2], "600 K": [0.003, 0.03, 0.3, 2.6], "900 K": [0.0026, 0.026, 0.26, 2.4]}}, "fermi_level_below_the_valence_band_top_eV": {"300 K": [-0.14, -0.08, -0.01, 0.07], "600 K": [-0.34, -0.23, -0.1, 0.03], "900 K": [-0.57, -0.39, -0.21, -0.02]}, "conductivity_mass_in_electron_masses": {"300 K": [2.3, 2.3, 2.3, 2.7], "600 K": [3.0, 3.0, 3.0, 3.3], "900 K": [3.8, 3.8, 3.8, 4.1]}, "seebeck_mass_in_electron_masses": {"300 K": [4.6, 4.6, 4.7, 5.4], "600 K": [4.5, 4.5, 4.5, 4.4], "900 K": [4.0, 4.0, 4.0, 3.9]}, "highest_power_factor_over_relaxation_time_1e10_W_per_m_K2_s": {"300 K": 20, "600 K": 31, "900 K": 34}, "doping_at_that_power_factor_per_cm3": {"300 K": 9e+20, "600 K": 1e+21, "900 K": 1e+21}, "seebeck_coefficient_at_that_power_factor_microvolt_per_K": {"300 K": 142, "600 K": 190, "900 K": 222}, "gap_of_these_bands_eV": 2.72}, "structure": {"cell": {"a": 10.193, "b": 5.997, "c": 5.074, "beta": 111.5}, "sites": [["Zn", "4i", 0.3157, 0, 0.846], ["Ti", "2a", 0, 0, 0], ["Ti", "4h", 0, 0.2661, 0.5], ["O", "4i", 0.1112, 0, 0.7495], ["O", "4i", 0.3898, 0, 0.2744], ["O", "8j", 0.1062, 0.2319, 0.2573]], "relaxed_in": "r²SCAN", "starting_structure": "a calculated one from the Alexandria database"}, "ground_state": {"method": "r²SCAN", "program": "dft", "energy_above_hull_meV_per_atom": 47, "magnetic_order": "none"}, "notes_on_the_results": {"notes": ["The bands have a gap of 2.72 eV, against a gap of 2.72 eV without spin–orbit coupling.", "Within 0.3 eV of their top, the valence bands have maxima at a point near k = (0, 0.39, 0) (2 valleys) and at Γ (one valley, 0.22 eV lower). Here k is in the reciprocal axes of the conventional cell. Valleys with a barrier of under 15 meV between them count as one.", "The highest power factor is sought among the dopings of 10¹⁷ to 10²¹ per cm³ that give the coefficient the carriers' own sign, and leave the Fermi level within 0.5 eV of the gap. At 600 and 900 K it is still rising at one of those limits.", "The remaining notes are on the crystal's structure and ground state.", "The crystal lies 47 meV per atom above another structure of this formula, one from the Materials Project in space group P4_332."]}, "run_times": {"this_property": ["r²SCAN+SOC single point with band energies, 2 runs (13 atoms, 64 k-points): 19 s (bands at 84 k-points) and 32 s (bands at 211 k-points) on 16 vCPUs.", "BoltzTraP2, band interpolation and Boltzmann transport (13 atoms, 13 bands, 255 irreducible k-points): 6 s on 4 vCPUs (Intel Xeon).", "BoltzTraP2, band interpolation and search for valleys (13 atoms, 13 bands, 255 irreducible k-points): 2 s on 4 vCPUs (Intel Xeon).", "Together these used 14 vCPU-minutes."]}}